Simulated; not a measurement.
{"formula": "Y2TiIr4Si3", "space_group": "P-4m2", "property": "plasma frequency and Fermi velocity", "method": {"name": "r²SCAN", "program": "The DFT code and BoltzTraP2 26.3.1", "known_error": "In our tests on 28 metals, its plasma frequencies missed the measured ones by 13% in the median and were mostly too high, most of all in the magnets Fe and FeSn, at 1.7 and 2.6 times the measured."}, "notes": ["BoltzTraP2 interpolated the bands from 135 irreducible k-points. The sums over the Fermi surface are at 300 K, without spin–orbit coupling. The plasma frequency is Drude's, unscreened. All electrons are taken to have one mean free path λ, which isn't calculated. Correlations that make electrons heavier are left out."], "values": {"plasma_frequency_eV": 2.96, "rms_fermi_velocity_1e5_m_per_s": 3.62, "resistivity_times_mean_free_path_1e-16_ohm_m2": 21.4, "lowest_plasma_frequency_eV": 2.03, "highest_plasma_frequency_eV": 3.33, "resistivity_times_mean_free_path_along_best_axis_1e-16_ohm_m2": 17.0, "resistivity_times_mean_free_path_along_worst_axis_1e-16_ohm_m2": 44.8}, "structure": {"cell": {"a": 4.052, "c": 10.37}, "sites": [["Y", "2g", 0, 0.5, 0.2595], ["Ti", "1a", 0, 0, 0], ["Ir", "1c", 0.5, 0.5, 0.5], ["Ir", "1d", 0, 0, 0.5], ["Ir", "2g", 0, 0.5, 0.8569], ["Si", "1b", 0.5, 0.5, 0], ["Si", "2g", 0, 0.5, 0.6256]], "relaxed_in": "r²SCAN", "starting_structure": "a calculated one from the Alexandria database"}, "ground_state": {"method": "r²SCAN", "program": "dft", "energy_above_hull_meV_per_atom": 0, "magnetic_order": "none"}, "notes_on_the_results": {"notes": ["The plasma frequency is 3.33 eV in the ab plane and 2.03 along c, with a root mean square of 2.96. On their own k-mesh, these sums have 0.43 states per eV and atom at the Fermi level.", "The resistivity times λ is 17.0 × 10⁻¹⁶ Ω m² in the ab plane and 44.8 along c, with a harmonic mean of 21.4."]}, "run_times": {"this_property": ["r²SCAN single point with band energies (10 atoms, 256 k-points, bands at 56 k-points): 25 s on 4 vCPUs (AMD EPYC).", "r²SCAN single point with band energies, 2 runs (10 atoms, 256 k-points): 12 s (bands at 135 k-points) and 22 s (bands at 320 k-points) on 16 vCPUs (AMD EPYC).", "BoltzTraP2, band interpolation and Boltzmann transport, 2 runs (10 atoms, 6 bands): 4 s (56 irreducible k-points) and 4 s (135 irreducible k-points) on 4 vCPUs (AMD EPYC).", "Together these used 11 vCPU-minutes."]}}